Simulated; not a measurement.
{"formula": "Ni2RuZnC", "space_group": "P4/mmm", "property": "Mössbauer parameters", "of": {"nucleus": "99Ru"}, "method": {"name": "r²SCAN", "program": "dft", "known_error": "In our tests its isomer shifts missed 11 measured ones by 0.06 mm/s on average, of a range of 1.9."}, "notes": ["The parameters are for atoms at rest. Velocities are for the γ ray of 89.4 keV. The coupling is eQVzz, for the excited level's tabulated quadrupole moment Q of +231 mb (Stone, IAEA, INDC(NDS)-0833, 2021).", "The isomer shift is against Ru metal, from the density at the nucleus by a straight line that is fitted to the measured shifts of 11 sites. Four of those are complex ions, which we calculated in salts of our own choice. We haven't compared this nucleus's calculated couplings with measured ones."], "values": {"sites": {"Ru": {"isomer_shift_mm_per_s": -0.45, "quadrupole_coupling_mm_per_s": -0.5, "Vzz_1e21_V_per_m2": -6.4, "asymmetry": 0, "Vzz_axis": "along c (towards a neighbouring C)"}}}, "structure": {"cell": {"a": 3.757, "c": 3.952}, "sites": [["Ni", "2e", 0, 0.5, 0.5], ["Ru", "1a", 0, 0, 0], ["Zn", "1c", 0.5, 0.5, 0], ["C", "1b", 0, 0, 0.5]], "relaxed_in": "r²SCAN", "starting_structure": "a calculated one from the Alexandria database"}, "ground_state": {"method": "r²SCAN", "program": "dft", "energy_above_hull_meV_per_atom": 93, "magnetic_order": "none"}, "notes_on_the_results": {"notes": ["By Löwdin's projections, Ru's d orbitals hold 7.52 electrons, and dxy + dx²−y² − (dxz + dyz)/2 − dz² is +0.66, with z along the axis of Vzz. These counts move charge from anions to cations, so they compare only between sites with like neighbours, and to about 0.03 electron. A positive imbalance makes Vzz more positive, but uneven p orbitals, which aren't counted, often outweigh it."]}, "run_times": {"this_property": ["r²SCAN single point with electric field gradients, 2 runs (5 atoms): 36 s (3,168 k-points) and 66 s (6,776 k-points) on 4 vCPUs (Intel Xeon).", "r²SCAN single point (5 atoms, 1,568 k-points): 24 s on 4 vCPUs (Intel Xeon).", "Together these used 8.4 vCPU-minutes."]}}